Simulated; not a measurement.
{"formula": "Pt3Ga5Si", "space_group": "C2/c", "property": "relaxed structure and formation energy", "method": {"name": "r²SCAN", "program": "dft", "known_error": "On alloys and other crystals with few anions or none in our tests, it missed measured formation enthalpies by 0.05 eV per atom and volumes by 1.5% on average. Its competing phases and elements may have used any of our builds. Put on one zero, their energies agreed within 0.13 meV per atom in nine of ten, but about one magnetic run in fifty ended in another state."}, "notes": ["A learned potential took the relaxation's first steps, and DFT finished it. No distortion of lower symmetry was looked for, except any that an order of spins or orbitals brings, so the crystal may be unstable against one.", "The values with spin–orbit coupling rest on a further run, with no atom moved. All the others leave it out.", "The hull is built from a list of measured and predicted phases of these elements, in the same method. Most of those were relaxed by a learned potential and then loosely by DFT, which in a few left the potential's cell as it was.", "In our tests the cohesive energies of 22 transition metals missed by 0.4 eV per atom on average, and a compound carries its elements' errors in proportion.", "The states at the Fermi level are averaged over about 0.1 eV.", "A label such as Pt1 counts that element's sites, in the structure's order.", "The formation energy is relative to fcc Pt, α-Ga and diamond Si.", "Our list of phases has no other structure of this formula, so none was compared."], "structure": {"cell": {"a": 13.161, "b": 5.924, "c": 8.345, "beta": 108.77}, "sites": [["Pt", "4a", 0, 0, 0], ["Pt", "8f", 0.1583, 0.4839, 0.3293], ["Ga", "4e", 0, 0.7536, 0.25], ["Ga", "8f", 0.1679, 0.2509, 0.5893], ["Ga", "8f", 0.1702, 0.2445, 0.0803], ["Si", "4e", 0, 0.2348, 0.25]], "relaxed_in": "r²SCAN", "before_relaxation": {"source": "a calculated one from the Alexandria database", "space_group": "C2/c", "cell": {"a": 13.258, "b": 5.963, "c": 8.524, "beta": 109.01}, "sites": [["Pt", "4a", 0, 0, 0], ["Pt", "8f", 0.1582, 0.481, 0.3293], ["Ga", "4e", 0, 0.7555, 0.25], ["Ga", "8f", 0.1675, 0.2553, 0.5899], ["Ga", "8f", 0.1704, 0.2472, 0.08], ["Si", "4e", 0, 0.2312, 0.25]]}}, "values": {"formation_energy_eV_per_atom": -0.609, "energy_above_hull_meV_per_atom": 1, "cohesive_energy_eV_per_atom": 4.6, "band_gap_eV": 0.0, "states_at_fermi_level_per_eV_per_atom": 0.37, "unenhanced_sommerfeld_coefficient_mJ_per_K2_per_mol_of_atoms": 0.87, "density_g_per_cm3": 10.37, "volume_Å3_per_atom": 17.11, "magnetic_order": "none", "formation_energy_with_spin_orbit_eV_per_atom": -0.6, "band_gap_with_spin_orbit_eV": 0.0, "states_at_fermi_level_with_spin_orbit_per_eV_per_atom": 0.37, "dimensions_of_bonding": 3, "is_polar": false, "nearest_neighbours_Å": {"Pt–Si": 2.46, "Pt–Ga": 2.54}, "neighbours": {"Pt1": "2 Si at 2.51 Å and 6 Ga (2 at 2.55 and 4 at 2.57 Å)", "Pt2": "1 Si at 2.46 Å and 7 Ga at 2.54 to 2.64 Å", "Ga1": "4 Pt (2 at 2.54 and 2 at 2.55 Å), 2 Si at 2.85 and 3.07 Å and 4 Ga (2 at 2.93 and 2 at 2.94 Å)", "Ga2": "4 Pt (1 at 2.54, 2 at 2.57 and 1 at 2.58 Å), 5 Ga at 2.89 to 2.99 Å and 1 Si at 2.98 Å", "Ga3": "4 Pt at 2.56 to 2.64 Å, 5 Ga at 2.83 to 2.99 Å and 1 Si at 3.01 Å", "Si": "4 Pt (2 at 2.46 and 2 at 2.51 Å) and 6 Ga at 2.85 to 3.07 Å"}, "shortest_distances_of_other_pairs_Å": {"Pt–Pt": 3.94}, "lowest_mixture_of_other_formulas": [{"formula": "PtGa2", "space_group": "Fm-3m", "share_of_atoms": 0.667, "formation_energy_eV_per_atom": -0.63, "structure_is_from": "the Materials Project"}, {"formula": "PtGaSi", "space_group": "P4/nmm", "share_of_atoms": 0.333, "formation_energy_eV_per_atom": -0.57, "structure_is_from": "OQMD"}], "energy_above_that_mixture_meV_per_atom": 1}, "notes_on_the_results": {"notes": ["The relaxed crystal is itself among the listed phases, one from Alexandria.", "No lower state came from starting with parallel spins."]}, "run_times": {"relaxation_and_ground_state": ["The learned potential PET-MAD, first guess at the structure, which DFT may not use (18 atoms): 12 s on 4 vCPUs (AMD EPYC).", "r²SCAN single point (18 atoms, 36 k-points, spin-polarised): 38 s on 4 vCPUs (Intel Xeon).", "r²SCAN single point, 4 runs (18 atoms): from 6 s (120 k-points, light settings) to 14 s (120 k-points, spin-polarised, light settings) on 16 vCPUs (AMD EPYC), summing to 48 s.", "r²SCAN relaxation, 2 runs (18 atoms): 18 s (135 k-points, 6 steps) and 30 s (288 k-points, 5 steps) on 16 vCPUs (AMD EPYC).", "r²SCAN single point with band energies (18 atoms, 180 k-points, bands at 238 k-points): 30 s on 16 vCPUs (AMD EPYC).", "r²SCAN single point with density of states (18 atoms, 60 k-points, 480-point k-mesh for the density of states): 20 s on 16 vCPUs (AMD EPYC).", "r²SCAN+SOC single point with density of states (18 atoms, 60 k-points, 480-point k-mesh for the density of states): 2.4 min on 16 vCPUs (Intel Xeon).", "Together these used 81 vCPU-minutes."]}}